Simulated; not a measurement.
{"material": "amorphous SiO₂/largely crystalline HfO₂ with an oxide layer of 50% Al and 50% Dy", "family": "dipole layers between amorphous silica and largely crystalline hafnia", "design": {"dopant": "Al", "codopant": "Dy", "share": 50}, "added_cations_1e14_per_cm2": {"Al": 3.63, "Dy": 3.63}, "method": "Learned potentials made this structure. NEP89 quenched the two films, and PET-MAD relaxed them, and then, with every mass set to 25 u, melted the middle of the stack at 5000 K, held it at 3200 K for 4.5 ps, cooled it to 1400 K in 9 ps and then to 100 K, and relaxed it. r²SCAN in our DFT code at 500 eV (PAW, Γ point, dipole correction) then relaxed it for up to 12 steps, towards 0.12 eV/Å. Atoms tagged 0 stayed where the potentials put them, and those tagged 2 moved as one body. The undoped stacks' and crystalline oxides' values were calculated beforehand in our DFT code, with the same PAW files. A threshold shift is the vacuum step of a blank, which is the same stack with a layer of HfO₂, less this stack's. The learned potential is poor for open 4f shells, so it melted Y in place of Dy, and only the DFT relaxation tells the two apart. There Dy is trivalent, with its 4f electrons held in the core, so their levels are left out of the gap.", "check_against_measurements": "This method missed its check: for six elements, differences between mean shifts were 0.32 V off, where 0.25 was allowed and predicting no change gives 0.44. That supports a large change's direction, and not its size. The other quantities are unchecked. Measured with Al alone, in other stacks: +40 mV for each 10¹⁴/cm² (Suarez-Segovia et al., IEEE Electron Device Letters), and +0.12 V for 0.56 nm of its oxide (Zheng et al., IEEE Transactions on Electron Devices, 2022). Measured with Dy alone, in other stacks: about −0.25 V from a 1 nm cap, of which an unknown share reached the interface (Van Elshocht et al., Journal of Vacuum Science and Technology B 27, 209, 2009).", "limits": "There is no silicon channel, gate metal or fixed charge, and the layer was put at the interface by hand. The potentials have no explicit long-range electrostatics. PET-MAD's energies favour large dipoles more than r²SCAN's do, so it probably exaggerates differences between layers. The slab's free faces can set its gap. The melt's height is fixed by an assumed volume for each oxide, which the added thickness mostly repeats.", "note": "This is one small glass. Its step scatters from glass to glass by 0.6 to 1.2 V, depending on the layer, so only the mean of many is a prediction. A state's shares are as our DFT code divides it among the atoms, and another division would give other shares.", "caution": "Some of these results are doubtful; see the notes after them.", "zero_of_the_shifts": "The blank only adds HfO₂ to HfO₂, which should shift nothing, yet its vacuum step lies 0.26 ± 0.05 V from that of the stack with no layer, for an unknown cause. So the zero of these shifts is unsure by about that much, and those from the blank were mostly more negative than the measured ones. This layer's mean shift is negative from the blank and positive from the stack with no layer, so the calculation doesn't show which way it moves a threshold.", "threshold_shift_of_all_cells_V": {"mean": -0.203, "standard_error": 0.077, "cells": 127, "mean_from_the_stack_with_no_layer": 0.067}, "r2SCAN": {"vacuum_step_hafnia_less_silica_eV": -0.368, "slab_gap_eV": 4.217, "highest_filled_state_shares": {"Si": 0.0, "O": 0.95, "Hf": 0.05, "Dy": 0.0, "Al": 0.0}, "lowest_empty_state_shares": {"Si": 0.3, "O": 0.62, "Hf": 0.05, "Dy": 0.01, "Al": 0.02}, "threshold_shift_V": -1.005, "largest_force_left_eV_per_angstrom": 0.105, "dopants": {"Al": {"effective_coordination_number": 4.09, "oxygen_bond_angstrom": 1.798, "share_of_its_oxygens_on_Si": 0.43, "share_of_its_oxygens_on_Hf": 0.64}, "Dy": {"effective_coordination_number": 5.77, "oxygen_bond_angstrom": 2.287, "share_of_its_oxygens_on_Si": 0.21, "share_of_its_oxygens_on_Hf": 0.79}}, "Si_O_Si_bridges": 44, "oxygens_on_one_Si": 8, "O_O_bonds": 0}, "structure_from_the_learned_potentials": {"cell_angstrom": [10.5, 10.5, 29.0], "elements": "Si Si Si O Si O Si O O O O Si Si Si Si O O Si O Si Si O O Si O Si O O Si O O Si O Si O Si Si O Si Si Si O O O O O O O O Si O O O O Si O O O O O O O O O O O O O O O O O O Hf Hf O O O O O O O O O Hf O O O O O O O O Hf O O O Hf O Hf O O Hf O Hf Hf Hf O O O Hf O O Hf Hf O O Hf O O Hf Hf O O O Hf Hf O O Hf Hf O Hf O O O O Hf Hf O O Hf O O O Dy Al Dy Dy O O O O O O O Al O O O Al Al Dy O", "tags": "10111100011101110101110110100110100001000111000001010100100100000101011121111211211122212221211122121122112222222211222211212111121121211212122111111111111111111111", "positions_angstrom": [[3.56, 5.542, 11.142], [4.583, 10.281, 6.279], [5.668, 7.314, 11.438], [0.682, 0.415, 11.246], [10.181, 8.604, 12.086], [7.217, 3.627, 10.221], [7.96, 3.932, 8.664], [3.571, 0.845, 5.521], [2.392, 4.998, 7.783], [10.414, 7.011, 17.972], [5.844, 7.064, 9.834], [8.503, 6.125, 11.803], [2.43, 1.911, 6.038], [2.228, 0.89, 11.293], [5.587, 3.171, 10.374], [2.918, 0.614, 9.883], [4.439, 0.126, 7.882], [2.086, 3.527, 12.746], [9.932, 1.533, 7.537], [9.5, 3.438, 13.148], [9.614, 0.764, 11.406], [4.353, 6.614, 12.055], [4.771, 2.489, 9.06], [1.699, 8.787, 14.5], [5.464, 2.284, 11.719], [3.667, 1.329, 8.683], [3.034, 6.443, 9.917], [2.744, 3.464, 5.61], [8.448, 7.494, 6.836], [5.629, 8.759, 12.245], [3.107, 0.133, 12.362], [3.612, 7.319, 6.566], [2.347, 4.969, 12.035], [7.721, 10.218, 6.097], [0.664, 5.128, 5.917], [2.115, 6.365, 8.614], [6.062, 6.389, 8.304], [8.522, 3.528, 14.424], [2.249, 4.91, 6.158], [8.604, 1.15, 8.391], [9.87, 1.815, 5.933], [4.658, 4.497, 10.615], [10.498, 8.3, 10.532], [8.741, 6.353, 10.218], [9.361, 3.34, 5.596], [0.924, 1.578, 5.468], [7.606, 2.42, 8.206], [9.434, 7.773, 8.113], [8.337, 8.736, 5.795], [9.941, 7.185, 9.495], [4.711, 6.505, 7.444], [2.11, 2.486, 11.515], [7.852, 10.403, 7.71], [9.15, 9.875, 12.183], [9.651, 4.77, 6.339], [9.295, 4.494, 7.912], [0.627, 6.186, 9.171], [6.132, 10.405, 5.752], [3.072, 6.178, 5.51], [9.058, 4.703, 12.212], [4.128, 8.732, 5.98], [7.008, 7.414, 7.529], [8.808, 6.131, 6.005], [6.715, 4.896, 8.294], [2.352, 7.602, 7.576], [9.266, 7.34, 12.616], [8.712, 0.802, 5.354], [0.933, 8.669, 13.074], [2.51, 1.845, 7.665], [8.932, 0.872, 9.946], [6.958, 6.539, 12.146], [9.303, 2.063, 12.292], [8.831, 1.617, 23.573], [3.732, 6.737, 19.45], [9.183, 10.27, 15.88], [10.009, 1.585, 20.03], [4.892, 0.021, 17.602], [8.801, 3.368, 21.618], [7.759, 4.908, 19.56], [7.647, 10.281, 14.621], [1.147, 8.603, 23.646], [1.64, 7.547, 15.559], [10.273, 5.209, 19.912], [0.988, 9.911, 15.468], [4.956, 5.105, 22.103], [8.835, 8.609, 23.582], [8.798, 10.356, 21.626], [2.528, 5.028, 16.28], [6.076, 3.358, 21.806], [3.586, 1.61, 23.585], [8.804, 6.867, 21.617], [4.928, 1.636, 20.014], [0.831, 6.861, 21.817], [3.747, 3.278, 19.467], [4.96, 5.1, 19.977], [7.668, 6.175, 14.848], [3.587, 8.6, 23.573], [7.545, 6.858, 23.199], [2.269, 9.853, 18.129], [10.211, 5.113, 22.104], [8.292, 2.479, 18.154], [10.188, 10.086, 17.719], [7.54, 3.363, 23.199], [3.552, 6.839, 21.625], [8.985, 6.731, 19.445], [3.844, 0.013, 19.26], [10.211, 8.608, 22.116], [3.546, 10.362, 21.628], [3.547, 3.349, 21.619], [3.585, 5.096, 23.579], [10.212, 1.611, 22.111], [1.144, 1.611, 23.641], [1.142, 5.111, 23.637], [7.543, 10.36, 23.207], [5.983, 10.39, 15.977], [0.246, 3.419, 17.914], [0.824, 3.361, 21.82], [2.296, 10.356, 23.216], [6.396, 8.606, 23.63], [0.825, 10.358, 21.833], [9.296, 3.393, 19.551], [6.32, 5.149, 18.202], [6.39, 5.109, 23.628], [7.648, 10.404, 17.195], [8.832, 5.117, 23.569], [9.094, 3.33, 16.458], [3.93, 3.661, 15.836], [3.309, 8.788, 14.253], [7.248, 4.289, 16.624], [2.295, 6.852, 23.209], [1.022, 8.577, 17.295], [2.478, 4.909, 19.207], [4.955, 1.61, 22.108], [9.97, 1.642, 15.864], [6.393, 1.616, 23.632], [4.795, 3.703, 17.733], [4.43, 8.615, 19.943], [4.963, 8.604, 22.106], [1.146, 5.316, 17.693], [6.07, 10.36, 21.822], [5.716, 8.535, 15.447], [2.295, 3.357, 23.207], [6.077, 6.855, 21.808], [5.029, 6.677, 17.918], [5.751, 3.128, 14.654], [8.704, 0.014, 19.261], [8.759, 6.582, 16.248], [1.323, 1.35, 17.309], [3.948, 7.097, 15.989], [5.064, 0.558, 14.111], [9.907, 5.203, 16.336], [3.366, 3.139, 13.68], [7.792, 6.734, 17.775], [9.176, 8.212, 15.622], [5.061, 5.455, 15.261], [0.614, 3.561, 13.455], [4.964, 2.201, 13.389], [2.922, 2.072, 16.187], [2.555, 1.762, 19.088], [2.434, 7.189, 17.98], [4.341, 9.736, 13.167], [6.675, 4.672, 14.987], [7.39, 8.176, 14.024], [9.53, 8.589, 19.964]]}, "structure_after_r2SCAN": {"cell_angstrom": [10.5, 10.5, 29.0], "elements": "Si Si Si O Si O Si O O O O Si Si Si Si O O Si O Si Si O O Si O Si O O Si O O Si O Si O Si Si O Si Si Si O O O O O O O O Si O O O O Si O O O O O O O O O O O O O O O O O O Hf Hf O O O O O O O O O Hf O O O O O O O O Hf O O O Hf O Hf O O Hf O Hf Hf Hf O O O Hf O O Hf Hf O O Hf O O Hf Hf O O O Hf Hf O O Hf Hf O Hf O O O O Hf Hf O O Hf O O O Dy Al Dy Dy O O O O O O O Al O O O Al Al Dy O", "tags": "10111100011101110101110110100110100001000111000001010100100100000101011121111211211122212221211122121122112222222211222211212111121121211212122111111111111111111111", "positions_angstrom": [[3.61, 5.535, 11.131], [4.583, 10.281, 6.279], [5.747, 7.274, 11.436], [0.748, 0.362, 11.228], [10.276, 8.542, 12.051], [7.248, 3.636, 10.213], [7.96, 3.932, 8.664], [3.571, 0.845, 5.521], [2.392, 4.998, 7.783], [10.648, 6.986, 17.791], [5.875, 7.051, 9.826], [8.572, 6.065, 11.773], [2.43, 1.911, 6.038], [2.293, 0.839, 11.289], [5.619, 3.158, 10.357], [2.937, 0.57, 9.858], [4.439, 0.126, 7.882], [2.201, 3.481, 12.725], [9.932, 1.533, 7.537], [9.621, 3.394, 13.077], [9.678, 0.7, 11.38], [4.415, 6.599, 12.04], [4.771, 2.489, 9.06], [1.858, 8.69, 14.426], [5.523, 2.236, 11.668], [3.667, 1.329, 8.683], [3.042, 6.428, 9.914], [2.744, 3.464, 5.61], [8.448, 7.494, 6.836], [5.751, 8.723, 12.205], [3.193, 0.074, 12.331], [3.612, 7.319, 6.566], [2.418, 4.934, 12.027], [7.721, 10.218, 6.097], [0.664, 5.128, 5.917], [2.115, 6.365, 8.614], [6.062, 6.389, 8.304], [8.642, 3.497, 14.346], [2.249, 4.91, 6.158], [8.604, 1.15, 8.391], [9.87, 1.815, 5.933], [4.71, 4.494, 10.602], [10.567, 8.268, 10.486], [8.761, 6.323, 10.184], [9.361, 3.34, 5.596], [0.924, 1.578, 5.468], [7.606, 2.42, 8.206], [9.434, 7.773, 8.113], [8.337, 8.736, 5.795], [9.957, 7.163, 9.476], [4.711, 6.505, 7.444], [2.192, 2.436, 11.498], [7.852, 10.403, 7.71], [9.228, 9.802, 12.142], [9.651, 4.77, 6.339], [9.295, 4.494, 7.912], [0.625, 6.152, 9.137], [6.132, 10.405, 5.752], [3.072, 6.178, 5.51], [9.179, 4.644, 12.118], [4.128, 8.732, 5.98], [7.008, 7.414, 7.529], [8.808, 6.131, 6.005], [6.715, 4.896, 8.294], [2.352, 7.602, 7.576], [9.363, 7.272, 12.556], [8.712, 0.802, 5.354], [1.042, 8.583, 13.018], [2.51, 1.845, 7.665], [8.968, 0.839, 9.932], [7.027, 6.463, 12.125], [9.398, 2.01, 12.253], [9.205, 1.591, 23.435], [4.043, 6.711, 19.318], [9.388, 10.236, 15.779], [10.359, 1.549, 19.884], [5.104, 0.03, 17.499], [9.175, 3.342, 21.481], [8.098, 4.871, 19.418], [7.832, 10.26, 14.532], [1.521, 8.577, 23.509], [1.817, 7.469, 15.501], [10.614, 5.206, 19.754], [1.205, 9.847, 15.384], [5.33, 5.079, 21.965], [9.209, 8.583, 23.445], [9.172, 10.33, 21.489], [2.808, 5.029, 16.187], [6.45, 3.332, 21.669], [3.96, 1.584, 23.447], [9.178, 6.841, 21.48], [5.26, 1.608, 19.876], [1.205, 6.836, 21.68], [4.059, 3.245, 19.353], [5.303, 5.08, 19.844], [7.903, 6.112, 14.769], [3.961, 8.574, 23.435], [7.919, 6.832, 23.061], [2.502, 9.851, 18.103], [10.585, 5.087, 21.966], [8.615, 2.406, 18.063], [10.423, 10.07, 17.599], [7.914, 3.337, 23.061], [3.926, 6.813, 21.487], [9.291, 6.71, 19.311], [4.116, -0.009, 19.188], [10.585, 8.582, 21.978], [3.92, 10.336, 21.49], [3.921, 3.324, 21.481], [3.959, 5.07, 23.441], [10.586, 1.585, 21.973], [1.519, 1.585, 23.504], [1.516, 5.085, 23.499], [7.917, 10.334, 23.069], [6.192, 10.378, 15.894], [0.537, 3.399, 17.787], [1.198, 3.335, 21.683], [2.67, 10.33, 23.079], [6.77, 8.58, 23.493], [1.199, 10.332, 21.695], [9.632, 3.365, 19.422], [6.617, 5.127, 18.087], [6.764, 5.083, 23.49], [7.865, 10.36, 17.104], [9.206, 5.091, 23.432], [9.352, 3.287, 16.356], [4.167, 3.62, 15.777], [3.459, 8.676, 14.142], [7.494, 4.196, 16.531], [2.669, 6.827, 23.072], [1.28, 8.575, 17.232], [2.803, 4.88, 19.068], [5.329, 1.584, 21.971], [10.196, 1.602, 15.74], [6.767, 1.59, 23.494], [5.082, 3.67, 17.619], [4.775, 8.583, 19.805], [5.337, 8.578, 21.968], [1.423, 5.311, 17.593], [6.445, 10.334, 21.685], [5.877, 8.522, 15.37], [2.669, 3.331, 23.07], [6.451, 6.829, 21.67], [5.282, 6.617, 17.761], [5.938, 3.043, 14.581], [8.986, 0.004, 19.162], [9.035, 6.545, 16.126], [1.539, 1.328, 17.304], [4.164, 7.02, 15.871], [5.19, 0.503, 14.042], [10.164, 5.154, 16.212], [3.499, 3.102, 13.629], [8.057, 6.701, 17.653], [9.356, 8.185, 15.475], [5.316, 5.395, 15.131], [0.722, 3.511, 13.42], [5.082, 2.143, 13.347], [3.125, 2.059, 16.145], [2.841, 1.748, 19.041], [2.681, 7.182, 17.912], [4.463, 9.691, 13.113], [6.927, 4.581, 14.892], [7.542, 8.132, 13.988], [9.886, 8.563, 19.811]]}, "notes_on_the_results": {"known_limit": "Where our DFT code holds a lanthanide's 4f shell in the core, it uses pslibrary's PAW files with an added f projector. That projector was set by agreement with VASP, so a repeat in VASP isn't wholly independent. "}, "run_times": ["melt and quench of 2 cells with the learned potential PET-MAD, 64 runs (164 atoms): 2,225 to 6,183 s each on 4 vCPUs (AMD EPYC, Intel Xeon).", "r²SCAN relaxation in our DFT code, 128 runs (164 atoms): 113 to 864 s each on 16 vCPUs (AMD EPYC, Intel Xeon).", "HSE06 single point in our DFT code, 4 runs (164 atoms): 510 to 821 s each on 16 vCPUs (AMD EPYC, Intel Xeon)."]}